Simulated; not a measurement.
{"series": "Guests put into the same voids of amorphous Ta₅₀C₂₅N₂₅, in which only the guest changes", "guest": "Ti", "host": "amorphous Ta₅₀C₂₅N₂₅", "what": "One extra Ti atom, put in turn into each cell's roomiest void and the roomiest that lies 4.5 Å or more from that, and the lowest way that was found out of the place in which it comes to rest. That can be the site of a host atom, which it has pushed away. These are single hops, often uphill or with neighbours moving too, and not a path across the film.", "method": "Plane-wave PAW DFT in our DFT code, in neutral cells at the host's own lattice, with a Gaussian smearing of 0.1 eV and no vibrational terms. r²SCAN relaxed the atoms to about 0.025 eV/Å, and ran climbing-image elastic bands to 0.06, at the one k-point (¼, ¼, ¼) and without the program's default test that a top has only one unstable direction. Its energies are single points with a search for lower electronic states, on a shifted 2×2×2 mesh, with a smooth cutoff centred on 510 eV, and are extrapolated to no smearing. PBEsol and RPBE have the same structures, scaled to the host's volume in that functional, with no relaxation or search of their own, so a very low barrier can come out negative. They start from r²SCAN's state, or for a foreign guest from V to Ni afresh, with a moment on it.", "search": "The learned potential PET-MAD-S 1.6 let the guest fall, up to six times, to any lower state that it found within 2 Å or behind a barrier under 0.3 eV. It then pulled it in up to 16 directions until it rested in a well 2 Å or more away, and relaxed up to six of those paths. r²SCAN ran up to four of the lowest. From r²SCAN's start, another learned potential then made bands to up to 32 points around the guest, and r²SCAN ran up to three of the lowest. Where r²SCAN met a lower start, both searches proposed again from there, for up to six rounds in all. r²SCAN's lowest band from the last start that moves the guest 1.8 Å or more is given, with any that ends in a well preferred.", "definitions": "The solution energy is the cell's with the guest, less the host's and that of an atom of the guest's element. Where the host relaxed to a lower state once the guest was taken out, that state is the reference (host_settled_by_eV). The barrier is the path's top over its start, and the top over the element is the sum of those two. Any settling of the glass along the path counts in its top and end. Where the guest's resting place includes the chief moves of a still lower state, which the same cell reached once a guest was taken out in another run, that one is the reference (host_settled_in_another_run_by_eV). An element's reference is its crystal, relaxed in each functional: hexagonal close-packed Ti. A rate is (kT/h) exp(−barrier/kT), with that prefactor assumed, for a guest that is already at the start. It ignores the hop back, and so is no rate of diffusion. Neighbours lie within 0.45 Å of the sum of the two covalent radii. Charges and volumes are Bader's, and are null where the program warned of unstable basins at or beside the guest, and for Be, whose charges proved erratic. Moments are Hirshfeld's, and in a host that is otherwise no magnet a small one on the cell alone may be an artefact. atoms_near lists those within 3.6 Å of the guest, by their x, y and z from it in Å. band is at the one k-point, and gives each image's distance of the guest from its start in Å, and its energy in eV. Of the other bands, an unfinished one was usually stopped as too high, so its top is no saddle, and one to no well ends under 0.05 eV below its top. band's_warnings are the program's own codes. estimated_change_at_a_relaxed_volume_eV comes from the pressures and the bulk modulus, and isn't included in any value.", "lab_check": "This missed its check. It rests on three loose measurements of Cu's activation energy, with a mark of 25% on average. The last probably includes the energy of solution, and our mean top over the element is 58% under it. We found no value that we could use for amorphous Ta–N, Ta–Si–N, Ti–Si–N, W–N or a carbide. In 32 scored cases in metallic glasses the same barrier was on average 53% off, and too low in all. So these single hops' barriers and rates shouldn't be taken for those of long-range diffusion. No solution energy was checked.", "known_errors": "Sites differ, so in nitrides and carbides a case's mean solution energy has a standard error of about 0.24 eV (34% of its typical size), and its mean barrier one of 0.23 eV (18%). In other hosts those are 0.16 eV (26%) and 0.18 eV (16%). A missed path leaves a barrier too high, and a missed site leaves a solution energy too high and usually its barrier too low. A settling of the glass that no run exposed counts as binding, and leaves a solution energy too low. The later rounds of the search lowered the first round's top by over 0.1 eV in 161 of 791 voids. In 5% of hops the motion across the top is chiefly the host's, so the barrier of the guest's own step may differ. In 15 cases, a search twice as hard from another seed moved 90 solution energies by a mean of 0.24 eV (31% of their mean size): 22 down and 14 up by over 0.1 eV, and at worst by 2.0. It moved 88 barriers by a mean of 0.29 eV (22% of their mean size): 22 down and 24 up by over 0.1 eV, and at worst by 2.5. It moved those 15 cases' mean barriers by a mean of 0.16 eV (12% of their mean size). Going from the one k-point to the mesh moved 1309 barriers of voids and vacancies by a mean of 0.05 eV (5% of their mean size), and a 3×3×3 mesh then moved 16 voids' barriers by a mean of 0.02 eV (1% of their mean size). VASP's r²SCAN, on the same structures, differed from 23 barriers by a mean of 0.005 eV (0.5% of their mean size). The test of a top's order left 13 voids' barriers unchanged, 12 of them in metallic glasses. Three more, in trial cells of nitrides, gave no comparison, as the repeat found a lower start. No larger cell was tried.", "the_host": {"cells": "3 periodic cells with no surface, chosen from four or five for a low energy and no strong Bragg peak, though so small a cell can be partly ordered or demixed. Learned potentials quenched them from the melt (NEP89, under 1 GPa, at about 800 K/ps; PET-MAD-S 1.6 at about 400 K/ps), with springs to keep hot anions from pairing. The learned PET-MAD-S 1.6 annealed each briefly and kept whichever of 370 or more local disturbances, swaps of unlike atoms among them, lowered it, and r²SCAN relaxed it to about zero stress. Such a glass can still settle further, and a deposited film can be more porous, less pure or crystalline.", "atoms_in_a_cell": {"C": 28, "N": 28, "Ta": 56}, "in_r²SCAN_without_spin": {"density_g_cm3": 13.26, "one_cell's_rough_bulk_modulus_GPa": 240, "states_at_the_Fermi_level_per_eV_and_atom": 0.29, "mean_Bader_charges_e": {"C": -1.75, "N": -1.7, "Ta": 1.73}}}, "over_the_voids": {"solution_energy_eV": {"count": 6, "mean": {"r²SCAN": -1.28, "PBEsol": -1.6, "RPBE": -1.14}, "r²SCAN's_range": [-2.53, -0.01], "r²SCAN's_standard_error": 0.33, "methods'_agreement_beyond_0.05_eV": {"on_each_member's_sign": {"agree": 5, "disagree": 1}, "on_each_pair's_order": {"agree": 13, "disagree": 1, "too_close_to_tell": 1}}}, "barrier_eV": {"count": 6, "mean": {"r²SCAN": 2.17, "PBEsol": 2.15, "RPBE": 2.04}, "r²SCAN's_range": [1.69, 2.9], "r²SCAN's_standard_error": 0.23, "methods'_agreement_beyond_0.05_eV": {"on_each_member's_sign": {"agree": 6, "disagree": 0}, "on_each_pair's_order": {"agree": 11, "disagree": 3, "too_close_to_tell": 1}}}, "top_over_the_element_eV": {"count": 6, "mean": {"r²SCAN": 0.89, "PBEsol": 0.55, "RPBE": 0.89}, "r²SCAN's_range": [1.71], "r²SCAN's_standard_error": 0.22, "methods'_agreement_beyond_0.05_eV": {"on_each_member's_sign": {"agree": 5, "disagree": 1}, "on_each_pair's_order": {"agree": 14, "disagree": 1}}}}, "voids": [{"cell": 1, "solution_energy_eV": {"r²SCAN": -0.99, "PBEsol": -1.51, "RPBE": -0.87}, "barrier_eV": {"r²SCAN": 1.69, "PBEsol": 1.87, "RPBE": 1.62}, "top_over_the_element_eV": {"r²SCAN": 0.7, "PBEsol": 0.36, "RPBE": 0.74}, "end_over_start_eV": {"r²SCAN": 1.41, "PBEsol": 1.48, "RPBE": 1.34}, "log10_of_the_hop's_rate_per_s": {"100 °C": {"r²SCAN": -10.0, "PBEsol": -12.3, "RPBE": -8.9, "spread": 3.4}, "400 °C": {"r²SCAN": 0.5, "PBEsol": -0.8, "RPBE": 1.0, "spread": 1.8}}, "in_r²SCAN": {"start's_distance_from_the_void_Å": 0.1, "at_the_start": {"neighbours": {"C": {"count": 2, "shortest_Å": 2.19, "mean_Å": 2.29}, "N": {"count": 3, "shortest_Å": 2.18, "mean_Å": 2.21}, "Ta": {"count": 9, "shortest_Å": 2.66, "mean_Å": 2.98}}, "charge_e": 1.37, "volume_Å³": 9.5, "moment_μB": 0.0, "atoms_near": "N -0.74 0.58 -1.97; C 1.10 -1.15 1.50; N -1.73 0.82 1.08; N -1.13 -1.81 -0.73; C 1.89 0.38 -1.42; Ta 0.56 -1.25 -2.28; Ta -2.09 1.58 -0.91; Ta 1.03 2.34 -1.24; Ta -0.80 -0.28 2.72; Ta 2.68 -1.11 0.01; Ta -0.59 2.56 1.50; Ta -2.78 -1.03 0.69; Ta -0.18 -2.85 1.11; N 2.05 -2.43 -1.42"}, "host_atoms_displaced_over_1_Å_at_the_start": {}, "rise_in_the_cell's_pressure_on_insertion_GPa": 0.79, "estimated_change_at_a_relaxed_volume_eV": {"solution_energy": -0.01, "barrier": -0.03}, "at_the_top": {"neighbours": {"C": {"count": 4, "shortest_Å": 2.06, "mean_Å": 2.31}, "Ta": {"count": 8, "shortest_Å": 2.54, "mean_Å": 2.96}}, "charge_e": 1.29, "volume_Å³": 10.0, "moment_μB": 0.0, "atoms_near": "C -0.21 -1.91 0.74; C 1.90 0.21 1.11; C 0.63 -0.35 -2.16; Ta 1.50 -1.89 -0.77; C -0.26 2.67 -0.14; Ta -0.29 1.58 -2.16; N -0.70 1.04 2.50; Ta -1.96 1.86 0.81; Ta 1.09 2.25 1.46; Ta -2.00 -0.97 1.95; Ta 0.84 -0.47 2.85; N -3.10 0.11 0.41; C 2.90 1.10 0.57; Ta 2.53 0.67 -1.97; N -2.06 -0.05 -2.77; Ta -0.76 -1.88 -2.84"}, "moving_most_across_the_top": "Ta, 3.0 Å from the guest", "at_the_end": {"neighbours": {"C": {"count": 5, "shortest_Å": 2.09, "mean_Å": 2.32}, "N": {"count": 1, "shortest_Å": 2.32, "mean_Å": 2.32}, "Ta": {"count": 7, "shortest_Å": 2.63, "mean_Å": 2.89}}, "charge_e": 1.39, "volume_Å³": 9.5, "moment_μB": 0.0}, "jump_Å": 2.11, "neighbours_left_behind": 7, "other_atoms_that_moved_over_1_Å": ["Ta 1.0"], "band": [[0.0, 0.0], [0.1, 0.07], [0.6, 0.74], [1.1, 1.59], [1.5, 1.6], [1.7, 1.74], [1.8, 1.68], [1.9, 1.67], [2.0, 1.54], [2.1, 1.41], [2.1, 1.41]], "other_bands'_tops_eV": ["2.85", "3.58", "3.06 (unfinished)", "3.58 (unfinished)", "3.63 (unfinished)"], "moved_with_spin": false, "rise_in_the_cell's_pressure_from_start_to_top_GPa": 0.61}}, {"cell": 1, "doubts": ["Some of these results are doubtful; see the notes after them."], "solution_energy_eV": {"PBEsol": -1.91, "RPBE": -1.29}, "barrier_eV": {"r²SCAN": 1.98, "PBEsol": 2.19, "RPBE": 1.84}, "top_over_the_element_eV": {"PBEsol": 0.28, "RPBE": 0.55}, "end_over_start_eV": {"r²SCAN": -0.02, "PBEsol": -0.04, "RPBE": -0.05}, "log10_of_the_hop's_rate_per_s": {"100 °C": {"r²SCAN": -13.8, "PBEsol": -16.7, "RPBE": -11.9, "spread": 4.8}, "400 °C": {"r²SCAN": -1.7, "PBEsol": -3.3, "RPBE": -0.6, "spread": 2.7}}, "host_settled_by_eV": {"r²SCAN": 1.05}, "in_r²SCAN": {"start's_distance_from_the_void_Å": 0.4, "at_the_start": {"neighbours": {"C": {"count": 1, "shortest_Å": 2.12, "mean_Å": 2.12}, "N": {"count": 3, "shortest_Å": 1.98, "mean_Å": 2.05}, "Ta": {"count": 10, "shortest_Å": 2.73, "mean_Å": 2.99}}, "charge_e": 1.49, "volume_Å³": 8.9, "moment_μB": 0.0, "atoms_near": "N -1.41 0.80 1.13; N -0.42 0.83 -1.82; C 1.27 -0.83 1.48; N -1.21 -1.72 -0.31; Ta 0.11 -2.52 1.05; Ta 0.80 2.45 -1.09; Ta -1.66 -0.91 -2.16; Ta -0.35 0.10 2.87; Ta -2.20 1.76 -0.69; Ta 2.54 -1.41 -0.31; Ta -2.82 -0.86 0.98; Ta 2.35 0.93 1.84; Ta 1.30 0.12 -2.92; N 2.24 2.31 0.38; Ta -0.44 2.82 1.68; N -1.59 -1.59 2.58"}, "host_atoms_displaced_over_1_Å_at_the_start": {"C": 2, "N": 3}, "rise_in_the_cell's_pressure_on_insertion_GPa": 1.08, "estimated_change_at_a_relaxed_volume_eV": {"solution_energy": 0.07, "barrier": 0.01}, "at_the_top": {"neighbours": {"C": {"count": 2, "shortest_Å": 2.26, "mean_Å": 2.3}, "N": {"count": 2, "shortest_Å": 1.92, "mean_Å": 2.01}, "Ta": {"count": 7, "shortest_Å": 2.5, "mean_Å": 3.07}}, "charge_e": 1.46, "volume_Å³": 10.4, "moment_μB": 0.0, "atoms_near": "N -1.76 -0.77 -0.01; N 1.81 0.86 -0.60; C 1.04 -1.95 0.49; C 0.69 0.55 2.16; Ta -0.55 -1.32 2.05; Ta 0.50 1.10 -2.24; Ta 2.38 -0.37 1.07; N -0.70 -0.56 -2.67; Ta -2.63 0.35 -1.73; Ta -3.06 0.13 1.33; N -3.05 1.71 0.04; Ta -0.25 -3.56 0.06"}, "moving_most_across_the_top": "the guest", "at_the_end": {"neighbours": {"C": {"count": 1, "shortest_Å": 2.22, "mean_Å": 2.22}, "N": {"count": 5, "shortest_Å": 2.28, "mean_Å": 2.41}, "Ta": {"count": 11, "shortest_Å": 2.87, "mean_Å": 3.23}}, "charge_e": 1.45, "volume_Å³": 10.9, "moment_μB": 0.0}, "jump_Å": 3.29, "neighbours_left_behind": 8, "other_atoms_that_moved_over_1_Å": ["Ta 2.8", "Ta 1.0"], "band": [[0.0, 0.0], [0.0, 0.12], [0.0, 1.25], [0.0, 1.32], [0.3, 1.04], [0.5, 0.14], [0.1, 0.09], [0.7, 0.14], [1.6, 1.81], [2.8, 0.16], [3.3, -0.12]], "moved_with_spin": false, "rise_in_the_cell's_pressure_from_start_to_top_GPa": 2.05}, "notes_on_the_results": {"doubts": ["The guest was still finding lower places when its search ended, so fewer ways out of the last were tried.", "The host settled by 1.1 eV around this guest, so its cell is no longer quite the one that other guests met."]}}, {"cell": 2, "solution_energy_eV": {"r²SCAN": -1.46, "PBEsol": -1.58, "RPBE": -1.43}, "barrier_eV": {"r²SCAN": 2.9, "PBEsol": 2.82, "RPBE": 2.7}, "top_over_the_element_eV": {"r²SCAN": 1.44, "PBEsol": 1.24, "RPBE": 1.27}, "end_over_start_eV": {"r²SCAN": 1.55, "PBEsol": 1.64, "RPBE": 1.62}, "log10_of_the_hop's_rate_per_s": {"100 °C": {"r²SCAN": -26.2, "PBEsol": -25.2, "RPBE": -23.6, "spread": 2.6}, "400 °C": {"r²SCAN": -8.5, "PBEsol": -7.9, "RPBE": -7.1, "spread": 1.4}}, "in_r²SCAN": {"start's_distance_from_the_void_Å": 0.8, "at_the_start": {"neighbours": {"C": {"count": 3, "shortest_Å": 2.16, "mean_Å": 2.3}, "N": {"count": 3, "shortest_Å": 2.05, "mean_Å": 2.15}, "Ta": {"count": 11, "shortest_Å": 2.73, "mean_Å": 3.14}}, "charge_e": 1.69, "volume_Å³": 8.4, "moment_μB": 0.0, "atoms_near": "N -0.53 0.74 1.83; C 1.40 0.37 -1.60; N -0.21 -1.77 1.26; N -1.37 -1.34 -1.14; C 2.08 -0.73 0.71; C -1.39 1.72 -0.98; Ta 0.26 -1.35 -2.36; Ta 1.07 -0.46 2.60; N 1.35 2.47 0.56; Ta -2.26 -1.69 0.67; Ta 2.72 1.16 0.08; Ta -2.38 1.66 1.00; Ta -0.05 1.66 -2.70; Ta -2.69 0.28 -1.71; Ta 1.43 -2.82 0.73; Ta -0.26 3.33 -0.24; Ta 2.91 -1.37 -1.25; N -1.05 0.05 -3.33; N 0.47 -3.28 -1.34; Ta 0.61 2.41 2.60"}, "host_atoms_displaced_over_1_Å_at_the_start": {"N": 1}, "rise_in_the_cell's_pressure_on_insertion_GPa": 2.91, "estimated_change_at_a_relaxed_volume_eV": {"solution_energy": -0.04, "barrier": -0.05}, "at_the_top": {"neighbours": {"C": {"count": 2, "shortest_Å": 1.96, "mean_Å": 2.01}, "N": {"count": 2, "shortest_Å": 2.02, "mean_Å": 2.04}, "Ta": {"count": 8, "shortest_Å": 2.52, "mean_Å": 3.07}}, "charge_e": 1.56, "volume_Å³": 8.7, "moment_μB": 0.0, "atoms_near": "C 1.45 0.51 1.20; N -0.71 -1.71 -0.79; N -0.94 -0.45 1.77; C 0.08 1.69 -1.20; Ta -1.39 0.37 -2.07; Ta 0.84 -1.52 1.85; Ta 1.54 2.43 0.44; Ta 2.97 -0.17 -0.51; N -2.94 0.03 -0.75; Ta -2.72 0.48 1.37; N 2.05 -1.44 -1.88; Ta 0.02 1.01 3.04; Ta -2.71 -2.19 -0.61; N -1.66 2.13 2.31"}, "moving_most_across_the_top": "the guest", "at_the_end": {"neighbours": {"C": {"count": 2, "shortest_Å": 2.11, "mean_Å": 2.12}, "N": {"count": 2, "shortest_Å": 2.05, "mean_Å": 2.11}, "Ta": {"count": 8, "shortest_Å": 2.53, "mean_Å": 2.96}}, "charge_e": 1.42, "volume_Å³": 8.9, "moment_μB": 0.0}, "jump_Å": 2.99, "neighbours_left_behind": 11, "other_atoms_that_moved_over_1_Å": ["Ta 1.8", "Ta 1.1"], "band": [[0.0, 0.0], [0.1, 0.44], [0.4, 0.34], [0.4, 0.36], [0.7, 1.77], [1.4, 2.09], [1.7, 2.06], [1.9, 2.72], [2.6, 2.24], [2.9, 1.69], [3.0, 1.43]], "other_bands'_tops_eV": ["2.75", "3.76", "3.70 (to no well)", "3.77 (unfinished)", "5.14 (unfinished)"], "moved_with_spin": false, "rise_in_the_cell's_pressure_from_start_to_top_GPa": 0.67}}, {"cell": 2, "solution_energy_eV": {"r²SCAN": -0.01, "PBEsol": -0.14, "RPBE": 0.11}, "barrier_eV": {"r²SCAN": 1.72, "PBEsol": 1.85, "RPBE": 1.58}, "top_over_the_element_eV": {"r²SCAN": 1.71, "PBEsol": 1.7, "RPBE": 1.69}, "end_over_start_eV": {"r²SCAN": 0.32, "PBEsol": 0.42, "RPBE": 0.31}, "log10_of_the_hop's_rate_per_s": {"100 °C": {"r²SCAN": -10.4, "PBEsol": -12.0, "RPBE": -8.4, "spread": 3.6}, "400 °C": {"r²SCAN": 0.2, "PBEsol": -0.7, "RPBE": 1.3, "spread": 2.0}}, "in_r²SCAN": {"start's_distance_from_the_void_Å": 0.3, "at_the_start": {"neighbours": {"C": {"count": 2, "shortest_Å": 2.46, "mean_Å": 2.62}, "N": {"count": 3, "shortest_Å": 2.05, "mean_Å": 2.18}, "Ta": {"count": 10, "shortest_Å": 2.53, "mean_Å": 3.02}}, "charge_e": 1.22, "volume_Å³": 9.9, "moment_μB": 0.0}, "host_atoms_displaced_over_1_Å_at_the_start": {}, "rise_in_the_cell's_pressure_on_insertion_GPa": 1.91, "estimated_change_at_a_relaxed_volume_eV": {"solution_energy": 0.01, "barrier": -0.07}, "at_the_top": {"neighbours": {"C": {"count": 2, "shortest_Å": 2.14, "mean_Å": 2.25}, "N": {"count": 2, "shortest_Å": 1.93, "mean_Å": 2.05}, "Ta": {"count": 10, "shortest_Å": 2.56, "mean_Å": 3.16}}, "charge_e": 1.36, "volume_Å³": 9.9, "moment_μB": 0.0, "atoms_near": "N 0.96 -0.40 1.62; C -0.59 2.05 -0.10; N -1.80 -0.77 0.94; C 0.80 2.13 -0.58; Ta -1.32 -2.10 -0.66; Ta -0.67 1.15 -2.23; Ta 2.16 1.25 1.11; C -0.82 -0.93 -2.59; N 0.27 -2.91 0.75; Ta -0.66 -1.90 2.31; Ta -1.98 0.78 2.32; Ta -3.34 0.03 -0.27; Ta 2.28 1.35 -2.08; Ta 2.19 -2.16 1.49; N 3.30 -0.87 0.40"}, "moving_most_across_the_top": "the guest", "at_the_end": {"neighbours": {"C": {"count": 3, "shortest_Å": 2.06, "mean_Å": 2.33}, "N": {"count": 2, "shortest_Å": 2.03, "mean_Å": 2.12}, "Ta": {"count": 10, "shortest_Å": 2.52, "mean_Å": 3.08}}, "charge_e": 1.27, "volume_Å³": 9.9, "moment_μB": 0.0}, "jump_Å": 2.3, "neighbours_left_behind": 8, "other_atoms_that_moved_over_1_Å": ["Ta 1.4"], "band": [[0.0, 0.0], [0.0, 0.21], [0.0, 0.34], [0.1, 0.63], [0.5, 1.48], [1.1, 1.79], [1.6, 1.29], [2.1, 0.71], [2.2, 0.39], [2.3, 0.28], [2.3, 0.33]], "band's_warnings": ["neb_end_point"], "other_bands'_tops_eV": ["1.79", "3.36 (unfinished)", "3.44 (unfinished)"], "moved_with_spin": false, "rise_in_the_cell's_pressure_from_start_to_top_GPa": 1.3}}, {"cell": 3, "solution_energy_eV": {"r²SCAN": -2.53, "PBEsol": -2.81, "RPBE": -2.3}, "barrier_eV": {"r²SCAN": 2.88, "PBEsol": 2.46, "RPBE": 2.78}, "top_over_the_element_eV": {"RPBE": 0.48}, "end_over_start_eV": {"PBEsol": 1.37, "RPBE": 1.75}, "log10_of_the_hop's_rate_per_s": {"100 °C": {"r²SCAN": -26.0, "PBEsol": -20.3, "RPBE": -24.6, "spread": 5.7}, "400 °C": {"r²SCAN": -8.4, "PBEsol": -5.3, "RPBE": -7.7, "spread": 3.1}}, "host_settled_in_another_run_by_eV": {"r²SCAN": 0.38}, "in_r²SCAN": {"start's_distance_from_the_void_Å": 0.4, "at_the_start": {"neighbours": {"C": {"count": 3, "shortest_Å": 2.11, "mean_Å": 2.2}, "N": {"count": 1, "shortest_Å": 2.12, "mean_Å": 2.12}, "Ta": {"count": 10, "shortest_Å": 2.79, "mean_Å": 3.01}}, "charge_e": 1.4, "volume_Å³": 9.3, "moment_μB": 0.0, "atoms_near": "C -0.26 -1.83 1.02; N 2.09 -0.32 -0.08; C -0.07 -0.65 -2.13; C -1.46 1.63 -0.62; Ta 2.07 1.36 -1.27; Ta -2.31 -0.14 -1.63; Ta -2.15 1.22 1.39; Ta -0.17 -2.65 -1.02; Ta 1.88 -2.00 1.11; Ta -0.32 -0.65 2.88; Ta 0.95 1.91 2.12; Ta -0.45 1.85 -2.48; Ta -2.47 -1.95 0.87; C -0.85 -0.14 -3.34; Ta -0.38 3.45 -0.05; N 2.63 2.39 0.45"}, "host_atoms_displaced_over_1_Å_at_the_start": {"N": 1}, "rise_in_the_cell's_pressure_on_insertion_GPa": 1.57, "estimated_change_at_a_relaxed_volume_eV": {"solution_energy": -0.04, "barrier": 0.04}, "at_the_top": {"neighbours": {"C": {"count": 3, "shortest_Å": 2.59, "mean_Å": 2.65}, "N": {"count": 2, "shortest_Å": 2.04, "mean_Å": 2.14}, "Ta": {"count": 9, "shortest_Å": 2.75, "mean_Å": 3.08}}, "charge_e": 1.34, "volume_Å³": 10.7, "moment_μB": 0.0, "atoms_near": "N 1.18 -1.13 -1.22; N 1.50 1.51 -0.69; C -1.36 0.59 2.12; C -1.98 0.92 -1.51; C -1.03 -2.51 0.02; Ta -1.19 -1.55 1.94; Ta 2.78 -0.28 -0.05; Ta 1.16 0.51 -2.53; Ta -0.77 2.58 -0.88; Ta -2.86 0.42 0.36; N 1.97 1.03 1.90; Ta 1.11 -2.79 0.18; N -0.43 2.93 1.17; Ta -0.68 -2.73 -2.08; C -0.72 -0.98 -3.28; Ta 1.86 -0.69 2.89"}, "moving_most_across_the_top": "the guest", "at_the_end": {"neighbours": {"C": {"count": 1, "shortest_Å": 2.32, "mean_Å": 2.32}, "N": {"count": 4, "shortest_Å": 2.07, "mean_Å": 2.23}, "Ta": {"count": 10, "shortest_Å": 2.81, "mean_Å": 3.14}}, "charge_e": 1.49, "volume_Å³": 10.1, "moment_μB": 0.0}, "jump_Å": 2.49, "neighbours_left_behind": 7, "other_atoms_that_moved_over_1_Å": ["Ta 2.2"], "band": [[0.0, 0.0], [0.1, 0.78], [0.1, 1.7], [0.0, 1.67], [0.4, 2.37], [1.5, 2.72], [2.5, 1.66]], "other_bands'_tops_eV": ["2.72", "2.73", "3.24 (unfinished)", "3.48 (unfinished)", "4.73 (unfinished)"], "moved_with_spin": false, "rise_in_the_cell's_pressure_from_start_to_top_GPa": -1.73}}, {"cell": 3, "doubts": ["Some of these results are doubtful; see the notes after them."], "solution_energy_eV": {"r²SCAN": -1.2, "PBEsol": -1.62, "RPBE": -1.08}, "barrier_eV": {"r²SCAN": 1.84, "PBEsol": 1.7, "RPBE": 1.71}, "top_over_the_element_eV": {"r²SCAN": 0.64, "PBEsol": 0.08, "RPBE": 0.64}, "end_over_start_eV": {"r²SCAN": -0.81, "PBEsol": -0.56, "RPBE": -0.84}, "log10_of_the_hop's_rate_per_s": {"100 °C": {"r²SCAN": -11.9, "PBEsol": -10.1, "RPBE": -10.2, "spread": 1.8}, "400 °C": {"r²SCAN": -0.6, "PBEsol": 0.4, "RPBE": 0.3, "spread": 1.0}}, "host_settled_by_eV": {"r²SCAN": 0.42}, "in_r²SCAN": {"start's_distance_from_the_void_Å": 0.3, "at_the_start": {"neighbours": {"C": {"count": 2, "shortest_Å": 2.21, "mean_Å": 2.34}, "N": {"count": 4, "shortest_Å": 2.14, "mean_Å": 2.28}, "Ta": {"count": 9, "shortest_Å": 2.65, "mean_Å": 2.98}}, "charge_e": 1.45, "volume_Å³": 9.2, "moment_μB": 0.0, "atoms_near": "N -0.90 -0.45 1.89; C 1.61 1.34 -0.70; N 1.41 -1.29 1.21; N -1.71 1.53 0.20; N -0.58 0.78 -2.21; C -1.74 -1.45 -0.99; Ta -0.30 2.41 -1.07; Ta -0.18 -1.19 -2.50; Ta -1.10 -2.36 1.04; Ta 2.85 -0.01 0.38; Ta 0.86 0.21 2.83; Ta -2.65 0.62 -1.44; Ta 1.63 -2.72 -0.39; Ta 1.54 2.56 1.20; Ta -2.56 0.68 1.88; N -0.04 2.16 2.71"}, "host_atoms_displaced_over_1_Å_at_the_start": {"N": 2}, "rise_in_the_cell's_pressure_on_insertion_GPa": 1.35, "estimated_change_at_a_relaxed_volume_eV": {"solution_energy": -0.01, "barrier": 0.01}, "at_the_top": {"neighbours": {"C": {"count": 2, "shortest_Å": 2.2, "mean_Å": 2.25}, "N": {"count": 3, "shortest_Å": 1.91, "mean_Å": 2.12}, "Ta": {"count": 10, "shortest_Å": 2.93, "mean_Å": 3.23}}, "charge_e": 1.72, "volume_Å³": 9.0, "moment_μB": 0.0}, "moving_most_across_the_top": "N, 1.9 Å from the guest", "at_the_end": {"neighbours": {"C": {"count": 1, "shortest_Å": 2.06, "mean_Å": 2.06}, "N": {"count": 3, "shortest_Å": 1.99, "mean_Å": 2.13}, "Ta": {"count": 10, "shortest_Å": 2.91, "mean_Å": 3.23}}, "charge_e": 1.59, "volume_Å³": 10.5, "moment_μB": 0.0}, "jump_Å": 2.33, "neighbours_left_behind": 9, "other_atoms_that_moved_over_1_Å": ["Ta 2.8"], "band": [[0.0, 0.0], [0.1, 0.47], [0.2, 1.12], [0.2, 0.63], [0.1, 0.06], [0.5, 0.85], [0.8, 1.66], [1.1, 1.96], [1.6, 0.93], [2.1, -0.36], [2.3, -0.7]], "other_bands'_tops_eV": ["1.96", "2.53 (unfinished)", "3.05 (unfinished)", "3.67 (unfinished)"], "moved_with_spin": false, "rise_in_the_cell's_pressure_from_start_to_top_GPa": -0.56}, "notes_on_the_results": {"doubts": ["The host settled by 0.4 eV around this guest, so its cell is no longer quite the one that other guests met."]}}], "run_times": ["a search for paths on the learned potential PET-MAD-S 1.6 (113 atoms): 4,138 s on 16 vCPUs (AMD EPYC).", "r²SCAN relaxations and elastic bands in our DFT code, for a guest in a void, 6 runs (113 atoms): 1,581 to 4,482 s each on 16 vCPUs (AMD EPYC 9755, Intel Xeon).", "searches for saddles and their ends with a learned potential, and not DFT, 10 runs (113 atoms): 30 to 158 s each on one shared H100.", "r²SCAN relaxations and elastic bands in our DFT code, for a guest in a void, 13 runs (113 atoms): 47 to 124 s each on one H100.", "searches for lower electronic states, and single points in r²SCAN, PBEsol and RPBE, in our DFT code, 8 runs (112 to 113 atoms): 42 to 127 s each on one H100.", "a search for paths on the learned potential PET-MAD-S 1.6, 3 runs (113 atoms): 1,251 to 1,625 s each on 4 vCPUs (AMD EPYC, Intel Xeon).", "searches for lower electronic states, and single points in r²SCAN, PBEsol and RPBE, in our DFT code, 2 runs (112 to 113 atoms): 1,246 to 7,843 s each on 16 vCPUs (AMD EPYC 9755, Intel Xeon).", "r²SCAN relaxation of an element's crystal in our DFT code (2 atoms): 12 s on 8 vCPUs (AMD EPYC).", "PBEsol relaxation of an element's crystal in our DFT code (2 atoms): 8 s on 8 vCPUs (AMD EPYC).", "RPBE relaxation of an element's crystal in our DFT code (2 atoms): 8 s on 8 vCPUs (AMD EPYC).", "searches for lower electronic states, and single points in r²SCAN, PBEsol and RPBE, in our DFT code, 2 runs (112 atoms): 37 to 47 s each on one H200."]}